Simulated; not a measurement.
{"material": "amorphous Y₀.₆Hf₀.₄O₁.₄₆N₀.₁₆ on monolayer WS₂", "family": "amorphous insulators on monolayer channels", "design": {"channel": "WS2", "host": "Y", "guest": "Hf", "share": 0.4, "nitrogen": 0.1}, "what": "one periodic stack of amorphous Y₀.₆Hf₀.₄O₁.₄₆N₀.₁₆ and monolayer WS₂, with two interfaces", "formula": "Hf17W12Y25H8N7O65S24", "method": "A stack is periodic, with one perfect trigonal prismatic sheet of 12 formula units between the two faces of a film of the insulator. The film was melted and quenched alone by the learned potential PET-MAD, with every mass set to 25 u, and four hydrogens on each face, which extra anions balance (two H₂O in an oxide). Restraints kept it within 21 Å, the anions apart, and each hydrogen on an anion near its face. That potential, with D3's dispersion, laid the sheet on the film and set the stack's height. Then r²SCAN+rVV10 relaxed its atoms for up to about eight steps at Γ, and r²SCAN at one other k-point lined up the sheet and the film's middle by the potentials at their atoms. The insulator's edges are medians over 6 cells of the glass alone, which PET-MAD quenched and r²SCAN relaxed. They are from PBE0 with 1/ε∞ of exact exchange, in one snapshot of PET-MAD's zero-point and 300 K vibrations. The sheet is cut from the 2H crystal, as r²SCAN+rVV10 relaxes that. Its edges are the free sheet's in HSE06, each moved as spin–orbit coupling moves r²SCAN's. The code is our DFT code, but for the crystal, the spin–orbit shifts and the glass's ε∞, which are VASP's.", "check_against_measurements": {"summary": "This method failed its check, against 20 barriers for holes by photoemission on MoS₂ and WS₂ of one or more layers. A change of insulator was 1.31 eV off (root mean square), where 0.5 was allowed and predicting no change gives 1.28. The values were 1.0 eV off, and the worst, one each of TiO₂ and ZnO, 2.5 eV. Three changes of channel on silica were 0.95 eV off, against 0.57. Six conduction edges by internal photoemission were from 0.4 eV too low to 1.4 eV too high. These figures are from before hydrogen was tethered to the anions in the melt. The channel's gap, which the barrier for electrons subtracts, is unchecked, as are the density, the permittivity and the bonds.", "properties": {}}, "caveats": ["The barriers rest on the dipoles of the film's faces, which the potential and the assumed amount of hydrogen set, and the standard errors leave that out. The potential feels no long-range field, and nothing keeps a film unpolarised. So a stack's barriers are for the film's middle, between faces whose own can differ by 2 eV. An insulator that is grown on a sheet may meet it quite differently, and its screening of the sheet's gap isn't included.", "A stack has a gap if r²SCAN gives it over 0.3 eV at its one k-point. The others are averaged in, and the mean is unsound if they are the majority.", "By our own rule, a cell is partly crystallised if its cations' strongest Bragg peak is over half a perfect crystal's. Glassy ones have 0.15 to 0.4 of it, and some lie between.", "The hybrid's gaps of these glasses can miss those of real films by about 2 eV either way. Silica's is 9.9 eV against a measured 8.9 (Afanas'ev and Stesmans, 2000).", "The quick quench leaves defects in some films, such as molecules of water, or silicon with under four anions."], "against_photoemission": "This very pair wasn't compared. In the check's Y₂O₃ on monolayer WS₂, the barrier for holes is 1.40 eV below one group's measured value. Nitrogen moves the valence edge, and this design may miss by another amount.", "this_stack": {"electron_barrier_ev": 2.805, "hole_barrier_ev": 0.255, "r2scan_gap_at_one_k_point_ev": 1.387}, "mean_of_all_stacks": {"electron_barrier_ev": 2.778, "hole_barrier_ev": 0.283, "percent_with_a_gap": 100.0}, "partly_crystallised": false, "strongest_bragg_peak_of_the_cations": 0.193, "closest_pair_across_without_hydrogen": {"atoms": "S–O", "angstrom": 2.91}, "hydrogens_on_no_anion": 0, "oxygens_with_two_or_more_hydrogens": 1, "quench_ps": 13.8, "structure_from_learned_potential": {"lattice_angstrom": [[10.97, 0.0, 0.0], [-5.485, 9.5, 0.0], [0.0, 0.0, 24.827]], "sites_fractional": [["W", 0.1834, 0.6897, 0.053], ["S", 0.85, 0.3568, 0.9915], ["S", 0.8484, 0.3554, 0.1158], ["W", 0.351, 0.024, 0.0513], ["S", 0.0167, 0.6883, 0.9901], ["S", 0.0181, 0.6909, 0.1165], ["W", 0.183, 0.1891, 0.0526], ["S", 0.8493, 0.8557, 0.99], ["S", 0.8519, 0.8571, 0.1159], ["W", 0.3503, 0.5218, 0.0538], ["S", 0.0157, 0.1895, 0.9901], ["S", 0.0163, 0.1881, 0.1156], ["W", 0.5175, 0.8575, 0.0538], ["S", 0.1853, 0.5228, 0.991], ["S", 0.1838, 0.5236, 0.1163], ["W", 0.5161, 0.3565, 0.0521], ["S", 0.1827, 0.0225, 0.9891], ["S", 0.1854, 0.0224, 0.1146], ["W", 0.6849, 0.6901, 0.0535], ["S", 0.3491, 0.3563, 0.99], ["S", 0.3487, 0.3539, 0.1158], ["W", 0.8491, 0.0221, 0.0531], ["S", 0.5178, 0.6896, 0.9915], ["S", 0.5171, 0.6896, 0.1166], ["W", 0.6821, 0.1886, 0.0526], ["S", 0.3508, 0.8556, 0.9901], ["S", 0.3494, 0.8587, 0.115], ["W", 0.8507, 0.5243, 0.0537], ["S", 0.5179, 0.1903, 0.9885], ["S", 0.5156, 0.1908, 0.1142], ["W", 0.0167, 0.8552, 0.0525], ["S", 0.6851, 0.5245, 0.9902], ["S", 0.6816, 0.5221, 0.1164], ["W", 0.0171, 0.3561, 0.0534], ["S", 0.6827, 0.0218, 0.99], ["S", 0.6837, 0.0245, 0.116], ["Y", 0.6837, 0.1082, 0.3878], ["O", 0.1286, 0.0567, 0.2351], ["O", 0.3571, 0.1125, 0.299], ["Hf", 0.1029, 0.2753, 0.7297], ["Y", 0.5754, 0.9355, 0.2615], ["O", 0.1636, 0.4237, 0.5661], ["O", 0.3596, 0.0533, 0.6511], ["O", 0.5214, 0.4404, 0.5891], ["O", 0.0592, 0.1898, 0.3221], ["O", 0.3059, 0.8955, 0.4387], ["O", 0.9802, 0.957, 0.4811], ["Y", 0.9615, 0.4748, 0.4438], ["O", 0.5596, 0.7306, 0.3022], ["Hf", 0.4502, 0.0662, 0.4816], ["Y", 0.2279, 0.5, 0.8626], ["O", 0.6441, 0.9095, 0.7493], ["Y", 0.4298, 0.2995, 0.6586], ["Hf", 0.6355, 0.7332, 0.7207], ["Y", 0.958, 0.3272, 0.3188], ["O", 0.735, 0.9379, 0.4114], ["N", 0.6445, 0.4158, 0.8145], ["Y", 0.5577, 0.821, 0.4836], ["O", 0.4373, 0.6224, 0.5337], ["Y", 0.2333, 0.6459, 0.5382], ["Y", 0.2799, 0.2624, 0.2836], ["O", 0.5111, 0.6407, 0.7842], ["Hf", 0.9832, 0.3621, 0.6047], ["Hf", 0.6372, 0.4047, 0.4117], ["O", 0.9552, 0.527, 0.7776], ["N", 0.1465, 0.8223, 0.5368], ["Y", 0.9229, 0.0015, 0.2676], ["Y", 0.4569, 0.4244, 0.7819], ["O", 0.4864, 0.7016, 0.6583], ["O", 0.4729, 0.2231, 0.741], ["O", 0.724, 0.8848, 0.2222], ["Y", 0.2638, 0.9616, 0.2338], ["N", 0.1703, 0.8148, 0.3153], ["Y", 0.3272, 0.3817, 0.5365], ["O", 0.5004, 0.0669, 0.218], ["O", 0.2567, 0.2075, 0.5964], ["Y", 0.2977, 0.4971, 0.4052], ["Hf", 0.4081, 0.8275, 0.6439], ["O", 0.1832, 0.5646, 0.4573], ["Hf", 0.3293, 0.9776, 0.359], ["O", 0.3711, 0.3542, 0.3641], ["Hf", 0.2, 0.6609, 0.2874], ["Hf", 0.0057, 0.7062, 0.5964], ["O", 0.0492, 0.2933, 0.8052], ["O", 0.8935, 0.1533, 0.5902], ["O", 0.971, 0.0779, 0.7102], ["O", 0.7512, 0.236, 0.7548], ["O", 0.8811, 0.8683, 0.3398], ["O", 0.7725, 0.1097, 0.3044], ["Hf", 0.1057, 0.872, 0.4629], ["O", 0.007, 0.3366, 0.2246], ["O", 0.9931, 0.6906, 0.4226], ["Y", 0.7905, 0.546, 0.7386], ["Hf", 0.9066, 0.3522, 0.816], ["O", 0.4258, 0.4393, 0.238], ["Y", 0.6015, 0.64, 0.2308], ["N", 0.0299, 0.375, 0.6849], ["Y", 0.9773, 0.0781, 0.4055], ["O", 0.1936, 0.2888, 0.4547], ["Hf", 0.33, 0.0059, 0.733], ["O", 0.7378, 0.2359, 0.8608], ["Hf", 0.5966, 0.2065, 0.8051], ["Y", 0.1269, 0.6107, 0.7162], ["Y", 0.4346, 0.7991, 0.7942], ["O", 0.2788, 0.0946, 0.4989], ["N", 0.0551, 0.9186, 0.6187], ["O", 0.5205, 0.1747, 0.5512], ["O", 0.1853, 0.5092, 0.3368], ["O", 0.8144, 0.4186, 0.3674], ["O", 0.804, 0.6507, 0.2541], ["O", 0.2376, 0.5841, 0.7865], ["O", 0.7492, 0.4067, 0.4733], ["O", 0.8081, 0.6503, 0.5735], ["Y", 0.9189, 0.6663, 0.3347], ["Y", 0.6641, 0.0861, 0.5701], ["O", 0.4913, 0.9492, 0.3437], ["O", 0.7698, 0.3046, 0.6083], ["O", 0.593, 0.5181, 0.7019], ["O", 0.3809, 0.7202, 0.8799], ["O", 0.6252, 0.0512, 0.4773], ["O", 0.0158, 0.4594, 0.8844], ["Hf", 0.2495, 0.024, 0.5824], ["O", 0.3401, 0.7847, 0.2347], ["O", 0.4881, 0.3941, 0.4672], ["O", 0.9769, 0.5197, 0.5549], ["O", 0.7044, 0.8758, 0.5471], ["O", 0.7779, 0.8428, 0.6554], ["Y", 0.6156, 0.6732, 0.5936], ["O", 0.9986, 0.5391, 0.2711], ["O", 0.1386, 0.96, 0.744], ["O", 0.1936, 0.6837, 0.6258], ["Y", 0.7719, 0.089, 0.6991], ["O", 0.33, 0.3695, 0.8578], ["O", 0.8189, 0.7527, 0.7503], ["O", 0.4322, 0.8766, 0.5559], ["O", 0.4325, 0.009, 0.8057], ["Hf", 0.9704, 0.888, 0.6958], ["O", 0.9188, 0.2547, 0.4067], ["O", 0.5041, 0.6749, 0.4176], ["O", 0.9655, 0.6774, 0.6804], ["O", 0.5946, 0.006, 0.6485], ["N", 0.3309, 0.8249, 0.7187], ["Y", 0.9229, 0.9781, 0.5651], ["O", 0.7007, 0.5926, 0.3747], ["N", 0.498, 0.1798, 0.4102], ["O", 0.2978, 0.33, 0.7165], ["Hf", 0.3211, 0.2243, 0.426], ["Hf", 0.669, 0.7573, 0.367], ["Y", 0.6975, 0.4152, 0.5559], ["O", 0.1747, 0.0311, 0.3969], ["H", 0.9856, 0.2922, 0.1895], ["H", 0.8403, 0.6042, 0.2317], ["H", 0.5466, 0.1656, 0.2265], ["H", 0.9962, 0.4213, 0.2234], ["H", 0.6906, 0.4662, 0.8495], ["H", 0.3435, 0.3277, 0.8897], ["H", 0.9597, 0.4302, 0.9169], ["H", 0.4304, 0.7655, 0.9123]]}, "structure_after_r2scan": {"lattice_angstrom": [[10.97, 0.0, 0.0], [-5.485, 9.5, 0.0], [0.0, 0.0, 24.827]], "sites_fractional": [["W", 0.2336, 0.7019, 0.0542], ["S", 0.8979, 0.3677, 0.9926], ["S", 0.8983, 0.3674, 0.1175], ["W", 0.401, 0.0357, 0.0535], ["S", 0.0662, 0.7011, 0.9911], ["S", 0.0676, 0.7027, 0.1181], ["W", 0.2334, 0.2016, 0.0534], ["S", 0.8993, 0.8679, 0.9907], ["S", 0.8995, 0.8682, 0.1176], ["W", 0.3983, 0.5325, 0.0538], ["S", 0.0653, 0.2013, 0.9906], ["S", 0.0664, 0.2002, 0.1164], ["W", 0.5664, 0.8687, 0.0546], ["S", 0.232, 0.5336, 0.9909], ["S", 0.2333, 0.5349, 0.1176], ["W", 0.5657, 0.3682, 0.053], ["S", 0.2327, 0.0341, 0.9904], ["S", 0.2343, 0.035, 0.1164], ["W", 0.7335, 0.7016, 0.0542], ["S", 0.399, 0.3675, 0.9898], ["S", 0.3992, 0.3665, 0.1168], ["W", 0.898, 0.0337, 0.0541], ["S", 0.5663, 0.7015, 0.9913], ["S", 0.5644, 0.6988, 0.1171], ["W", 0.7314, 0.2004, 0.0538], ["S", 0.4005, 0.8689, 0.9911], ["S", 0.3999, 0.8696, 0.117], ["W", 0.8997, 0.5359, 0.0549], ["S", 0.5664, 0.2015, 0.9897], ["S", 0.5664, 0.2034, 0.1165], ["W", 0.0656, 0.8676, 0.054], ["S", 0.7344, 0.5359, 0.9907], ["S", 0.7307, 0.5337, 0.1176], ["W", 0.0659, 0.368, 0.0543], ["S", 0.7317, 0.0338, 0.9906], ["S", 0.7325, 0.0355, 0.1178], ["Y", 0.6602, 0.1022, 0.3872], ["O", 0.1001, 0.0576, 0.2321], ["O", 0.3184, 0.1051, 0.3011], ["Hf", 0.0954, 0.2756, 0.7281], ["Y", 0.5477, 0.9257, 0.2607], ["O", 0.1412, 0.4149, 0.5632], ["O", 0.3483, 0.0555, 0.6505], ["O", 0.5079, 0.4388, 0.5866], ["O", 0.0345, 0.1809, 0.3275], ["O", 0.2863, 0.8948, 0.4385], ["O", 0.9628, 0.9582, 0.4857], ["Y", 0.9429, 0.4754, 0.4437], ["O", 0.5349, 0.7263, 0.3037], ["Hf", 0.4318, 0.0662, 0.4812], ["Y", 0.2291, 0.4997, 0.8578], ["O", 0.6358, 0.9072, 0.7494], ["Y", 0.4214, 0.2996, 0.6571], ["Hf", 0.6253, 0.7302, 0.721], ["Y", 0.9374, 0.3225, 0.3185], ["O", 0.7179, 0.9383, 0.4116], ["N", 0.6388, 0.4152, 0.8125], ["Y", 0.5384, 0.8195, 0.486], ["O", 0.4185, 0.618, 0.535], ["Y", 0.2155, 0.6415, 0.5377], ["Y", 0.2487, 0.2636, 0.2812], ["O", 0.4983, 0.6346, 0.7843], ["Hf", 0.9676, 0.3602, 0.6051], ["Hf", 0.6187, 0.4021, 0.4109], ["O", 0.9455, 0.5267, 0.7775], ["N", 0.1366, 0.8254, 0.538], ["Y", 0.8968, 0.004, 0.2695], ["Y", 0.4504, 0.4198, 0.7805], ["O", 0.4749, 0.7001, 0.6592], ["O", 0.4701, 0.2253, 0.7395], ["O", 0.7004, 0.8723, 0.2222], ["Y", 0.2321, 0.9578, 0.2366], ["N", 0.1411, 0.8023, 0.3125], ["Y", 0.3095, 0.3762, 0.5349], ["O", 0.4696, 0.0616, 0.2196], ["O", 0.2431, 0.2091, 0.5968], ["Y", 0.278, 0.4956, 0.4044], ["Hf", 0.3953, 0.8237, 0.643], ["O", 0.1638, 0.5612, 0.4566], ["Hf", 0.2997, 0.9659, 0.3591], ["O", 0.3449, 0.3523, 0.3604], ["Hf", 0.1762, 0.6501, 0.2832], ["Hf", 0.9938, 0.7069, 0.5971], ["O", 0.0484, 0.2962, 0.804], ["O", 0.8727, 0.1475, 0.5966], ["O", 0.965, 0.0773, 0.7108], ["O", 0.7481, 0.2313, 0.7545], ["O", 0.8514, 0.8554, 0.3359], ["O", 0.751, 0.1041, 0.3016], ["Hf", 0.0873, 0.8748, 0.4656], ["O", 0.0377, 0.3099, 0.2292], ["O", 0.9727, 0.6928, 0.4256], ["Y", 0.7798, 0.5411, 0.7365], ["Hf", 0.9028, 0.3526, 0.8144], ["O", 0.404, 0.4393, 0.2351], ["Y", 0.5914, 0.6328, 0.2374], ["N", 0.0191, 0.3751, 0.6848], ["Y", 0.9614, 0.0861, 0.4111], ["O", 0.1705, 0.2826, 0.4521], ["Hf", 0.3225, 0.0075, 0.732], ["O", 0.7346, 0.243, 0.8602], ["Hf", 0.5926, 0.2053, 0.8032], ["Y", 0.1162, 0.6117, 0.7155], ["Y", 0.4276, 0.8014, 0.7925], ["O", 0.2629, 0.0981, 0.4978], ["N", 0.0448, 0.9173, 0.6207], ["O", 0.5031, 0.1739, 0.5512], ["O", 0.1623, 0.505, 0.3362], ["O", 0.8018, 0.4283, 0.3661], ["O", 0.7818, 0.6174, 0.2567], ["O", 0.2307, 0.5874, 0.7844], ["O", 0.7284, 0.4027, 0.4726], ["O", 0.7956, 0.6533, 0.5746], ["Y", 0.8971, 0.6729, 0.3398], ["Y", 0.646, 0.0857, 0.5704], ["O", 0.4667, 0.9467, 0.3414], ["O", 0.7542, 0.3049, 0.6091], ["O", 0.5834, 0.5181, 0.6994], ["O", 0.3771, 0.7202, 0.8792], ["O", 0.6061, 0.0504, 0.4769], ["O", 0.0227, 0.4644, 0.882], ["Hf", 0.2367, 0.0266, 0.5826], ["O", 0.3179, 0.7797, 0.232], ["O", 0.4642, 0.3927, 0.4626], ["O", 0.9591, 0.5187, 0.5539], ["O", 0.6854, 0.8734, 0.5489], ["O", 0.7686, 0.8468, 0.6563], ["Y", 0.5987, 0.6687, 0.5943], ["O", 0.9908, 0.5099, 0.2576], ["O", 0.1313, 0.9594, 0.7457], ["O", 0.1791, 0.6782, 0.6254], ["Y", 0.764, 0.0828, 0.696], ["O", 0.3214, 0.3602, 0.8563], ["O", 0.8073, 0.7476, 0.7503], ["O", 0.4179, 0.8738, 0.5554], ["O", 0.4258, 0.0094, 0.8046], ["Hf", 0.9625, 0.8867, 0.6981], ["O", 0.8931, 0.2545, 0.4061], ["O", 0.4807, 0.6763, 0.4187], ["O", 0.9555, 0.6762, 0.6806], ["O", 0.5795, 0.0031, 0.6485], ["N", 0.3207, 0.8258, 0.7177], ["Y", 0.9018, 0.9706, 0.571], ["O", 0.6757, 0.5916, 0.377], ["N", 0.4776, 0.1764, 0.4082], ["O", 0.2899, 0.3286, 0.7156], ["Hf", 0.301, 0.2219, 0.4218], ["Hf", 0.6453, 0.7561, 0.3688], ["Y", 0.6881, 0.4182, 0.5559], ["O", 0.1493, 0.0233, 0.3976], ["H", 0.0453, 0.2759, 0.1938], ["H", 0.8174, 0.5618, 0.2396], ["H", 0.5188, 0.1598, 0.2294], ["H", 0.0255, 0.3942, 0.2241], ["H", 0.6892, 0.4631, 0.8473], ["H", 0.2803, 0.2701, 0.8739], ["H", 0.9699, 0.4595, 0.9136], ["H", 0.4422, 0.7637, 0.9082]]}, "definitions": "The barrier for holes is the channel's valence edge less the insulator's, and that for electrons is the insulator's conduction edge less the channel's. By our own rule, the glass's valence edge passes over one filled level for every 20 anions, which in oxides usually puts it 0.2 to 0.7 eV under the highest, and with nitrogen can put it further. Its conduction edge passes over up to as many empty levels that are spread over fewer than ten atoms.", "run_times": ["r²SCAN and HSE06 on the channel in our DFT code, 2 runs (3 to 12 atoms): 22 to 28 s each on 16 vCPUs (AMD EPYC, Intel Xeon).", "melt, quench and vibrations of the glass with PET-MAD, 6 runs (97 atoms): 1,439 to 2,413 s each on 4 vCPUs (AMD EPYC).", "r²SCAN relaxation of the glass in our DFT code, 6 runs (97 atoms): 101 to 722 s each on 16 vCPUs (AMD EPYC, Intel Xeon).", "levels of the glass in our DFT code, once with HSE06 and twice with dielectric-dependent PBE0, 6 runs (97 atoms): 387 to 1,169 s each on 16 vCPUs (AMD EPYC, Intel Xeon).", "melt and quench of the film with PET-MAD, 16 runs (122 atoms): 1,320 to 3,031 s each on 4 vCPUs (AMD EPYC).", "relaxation of the sheet on the film with PET-MAD and D3, 16 runs (158 atoms): 363 to 605 s each on 4 vCPUs (AMD EPYC).", "r²SCAN+rVV10 relaxation of the stack in our DFT code, 15 runs (158 atoms): 81 to 156 s each on 16 vCPUs (AMD EPYC, Intel Xeon).", "r²SCAN+rVV10 relaxation of the stack in our DFT code, with no result as it stopped with an error, 2 runs: 309 to 461 s each on 16 vCPUs (AMD EPYC)."]}